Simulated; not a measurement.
{"formula": "NaCl", "space_group": "Fm-3m", "property": "the optical frequencies, with the atoms that move in each", "method": {"name": "lattice dynamics at Γ, starting from the crystal as relaxed in PBE+D3", "program": "our DFT code", "run_in": "PBE+D3", "as_run": ["Our DFT code calculated the vibrations at Γ by perturbation theory in PBE+D3, for the relaxed crystal."], "in_general": "The harmonic frequencies at the zone centre of the primitive cell are calculated in the ground state's own method and magnetic order, for a metal or an insulator. They leave out the longitudinal shift, anharmonicity and the rest of the zone, so they can't show that a crystal is stable. Against 15 or more crystals' measurements, r²SCAN's and HSE06's highest frequency was typically 2 or 3% off, more if soft. Our DFT code gives the force constants, or VASP the forces on displaced atoms, from which our own scripts take them. The scripts impose the crystal's symmetry and the acoustic sum rule, and find the modes."}, "notes": ["Our DFT code calculated the vibrations at Γ by perturbation theory in PBE+D3, for the relaxed crystal."], "structure": {"cell": {"a": 5.578}, "sites": [["Na", "4a", 0, 0, 0], ["Cl", "4b", 0.5, 0.5, 0.5]], "relaxed_in": "PBE+D3", "starting_structure": "a measured one from the Crystallography Open Database"}, "values": {"lowest_optical_vibration_at_Γ_in_cm⁻¹": 177, "highest_vibration_at_Γ_without_the_longitudinal_shift_in_cm⁻¹": 177}, "notes_on_the_results": {"notes": ["Optical vibrations at Γ in cm⁻¹: 177 (×3). Its kinetic energy is 61% Na and 39% Cl. In a polar crystal these are the transverse frequencies.", "Each element's frequency in cm⁻¹, if one of its atoms moved in every primitive cell, all in step, with the other atoms held, as a root mean square over sites and directions: Na 138 and Cl 111. That leaves out the forces between an atom and its own copies, the nearest 3.9 Å away, so an atom that moved alone could be far faster. The root mean square of all the frequencies at Γ, with the three acoustic ones as zero, is 125 cm⁻¹."]}, "run_times": {"this_calculation": ["Our DFT code, PBE+D3 DFPT Γ-point phonons with their ground state (2 atoms, 6×6×6 k-mesh): 2 s on 4 vCPUs (Intel Xeon)."]}}